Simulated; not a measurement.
{"formula": "MgAl2S4", "space_group": "R-3m", "property": "point defect", "of": {"defect": "interstitial H"}, "method": {"name": "r²SCAN+rVV10 supercell at one k-point, searched from several starting structures in PBEsol, corrected for its size, and set against HSE06's band edges", "program": "VASP 6.6.1, with our DFT code for the band edges and the permittivity, and pydefect 0.10.1 for the correction", "known_error": "Hydrogen's levels were 0.07 eV from measured ones on average in eight semiconductors; formation energies were 0.5 eV off for Schottky and Frenkel pairs, nearly all in halides, and a like calculation of neutral oxygen vacancies was 0.8 eV off."}, "notes": ["Charges from +1 to −1 were calculated, in a supercell of 49 atoms whose images lie 9.8 Å apart. There, at one mean-value k-point, away from Γ, VASP relaxed twelve defect structures with PBEsol, and then, with r²SCAN+rVV10, the best at each charge that the defect held. A relaxation stops, often at its first step in the second functional, once it is predicted to gain under 4 meV more in the first or 8 meV in the second, and that gain is counted. One that runs out of steps may have up to 50 meV left. The size correction (after Kumagai and Oba) uses a static permittivity of 5.8 to 8.6 by axis.", "Only its likeliest places were calculated, so a lower one may have been missed. Only the nearest neighbours are listed, so longer bonds may be left out. HSE06 often makes so wide a gap too narrow, by a few tenths of an eV or, in the widest, by over 2 eV, so levels may lie further from one edge or both than is given, and one just inside the true gap may be missed. The edges' error also passes into the formation energies of charged states, and of those with a shallow or localised carrier.", "The remaining notes are on the crystal's structure and ground state.", "The gap in r²SCAN+rVV10 is typically 20 to 30% too narrow, by our tests."], "caution": "Some of these results are doubtful; see the notes after them.", "structure": {"cell": {"a": 3.685, "c": 36.643}, "sites": [["Mg", "3a", 0, 0, 0], ["Al", "6c", 0, 0, 0.2369], ["S", "6c", 0, 0, 0.1224], ["S", "6c", 0, 0, 0.2957]], "relaxed_in": "r²SCAN+rVV10", "starting_structure": "a calculated one from the Materials Project"}, "values": {"host_band_gap_eV": 2.98, "stable_charges": [1, -1], "transition_levels": [{"charges": "+1/-1", "above_valence_band_eV": 1.4, "below_conduction_band_eV": 1.58}], "formation_energy_with_fermi_level_at_valence_band_top_eV": {"+1": 0.05, "-1": 2.84}, "formation_energy_with_fermi_level_in_mid_gap_eV": 1.35, "growth_for_these_energies": {"favours_the_defect": "most", "chemical_potentials_from_elements_at_0_K_eV": {"H": -0.71}, "in_equilibrium_with": ["H₂ gas at 1000 K and 1 bar"]}}, "ground_state": {"method": "r²SCAN+rVV10", "program": "our DFT code", "energy_above_hull_meV_per_atom": 38, "magnetic_order": "none"}, "notes_on_the_results": {"notes": ["Aligned by the mean electrostatic potential, HSE06's valence-band top lies 0.43 eV below r²SCAN+rVV10's, and its conduction-band bottom 0.10 eV above r²SCAN+rVV10's, whose gap is 2.45 eV with the supercell's settings. Unless it is said below, a deep level stays put while those edges move, so its depth changes by that edge's shift.", "The level (+1/−1) takes more than one electron at once (negative U), and there the charge 0 lies 0.84 eV higher with its hole self-trapped (and its self-interaction taken out).", "At a charge of +1, it has 1 S at 1.36 Å. At a charge of −1, it has 3 Al at 1.88 Å.", "These further numbers aren't settled. The distortion that traps the hole costs 0.51 eV, so that its light would peak at 1.91 eV.", "With the Fermi level at the valence-band top, the formation energy is 2.28 eV at a charge of 0. By these runs that charge is never stable.", "H₂ is taken as no richer than at 1000 K and 1 bar, and all else is at 0 K. Steam and hydrogen's other gaseous compounds are counted only as solids at 0 K, so in a crystal that hydrogen reduces easily the true formation energy is higher. With the Fermi level less than 0.14 eV below the conduction-band bottom its energy is below zero, so it would form until it had pushed the Fermi level back.", "The remaining notes are on the crystal's structure and ground state.", "The crystal lies 38 meV per atom above another structure of this formula, a measured one (COD 1536643) in space group Pnma."]}, "run_times": {"this_property": ["Our DFT code, r²SCAN single point, 2 runs (7 atoms): 4 s (100 k-points) and 5 s (256 k-points) on 4 vCPUs (AMD EPYC).", "Our DFT code, r²SCAN single point with band energies, 2 runs (7 atoms, 100 k-points): 4 s (bands at 19 k-points) and 5 s (bands at 59 k-points) on 4 vCPUs (AMD EPYC).", "Our DFT code, HSE06 single point with band energies (7 atoms, 100 k-points, bands at 2 k-points): 28 s on 16 vCPUs (AMD EPYC).", "Our DFT code, r²SCAN single point with band energies (7 atoms, 128 k-points, bands at 4 k-points): 8 s on 4 vCPUs (AMD EPYC).", "Our DFT code, r²SCAN DFPT Γ-point phonons, permittivity and Born charges with their ground state (7 atoms, 121 k-points, further k-points of its own for the field's response): 15 s on 16 vCPUs (AMD EPYC).", "pydefect, finite-size charge corrections, 19 runs: 1 to 3 s each on 4 vCPUs (AMD EPYC), summing to 43 s.", "Its runs, timed or not, include those on the perfect crystal, and any on an element, but not those behind its hull of competing phases."]}}